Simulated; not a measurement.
{"formula": "Ba2AuSn2", "space_group": "C2/m", "property": "optical response and colour of a metal", "method": {"name": "r²SCAN", "program": "dft", "known_error": "In our tests on 21 metals, its reflectance near 633 nm missed the measured one by 4 percentage points in the median, but by 19 to 28 in copper, TiN and AuAl₂, and in an earlier test by 38 in VN."}, "notes": ["The spectrum is that of independent particles, without local fields or spin–orbit coupling. The free electrons' damping isn't calculated, but taken as 0.1 eV. The transitions between bands are smeared by 0.1 eV, and their lifetimes, which would smooth peaks and dips, are left out.", "A reflectance is a flat surface's at normal incidence, and the colour is that of its mirror reflection in daylight. They and ε are means over polarisations. The film is free-standing and has that mean ε, and the sunlight is AM1.5G. The sphere is far smaller than the wavelength, and a value for a range is a mean over photon energy.", "r²SCAN puts the filled d bands of Au too high, so any transitions from them begin too low, in a true metal by some tenths of an eV.", "The lowest plasmon is taken as the first energy at which ε₁ rises through zero with an ε₂ under 2, or under 5 if that zero is sharp. The strongest peak of energy loss can lie far higher. Over 8 eV ε₁ often grazes zero, so the plasmon can be many eV wide, and another zero could have counted. Its energy hasn't been tested against measurement."], "structure": {"cell": {"a": 12.775, "b": 4.86, "c": 12.581, "beta": 116.87}, "sites": [["Ba", "4i", 0.0985, 0, 0.3952], ["Ba", "4i", 0.2898, 0, 0.8513], ["Au", "4i", 0.44, 0, 0.1898], ["Sn", "4i", 0.0454, 0, 0.9161], ["Sn", "4i", 0.388, 0, 0.3876]], "relaxed_in": "r²SCAN", "starting_structure": "a calculated one from the Alexandria database"}, "values": {"unscreened_plasma_energy_of_free_electrons_eV": 1.97, "least_unscreened_plasma_energy_over_polarisations_eV": 1.29, "polarisation_of_plasmon_and_onset": "in the direction in which the crystal conducts best", "lowest_plasmon_eV": 10.16, "interband_onset_eV": null, "reflectance_percent": {"450 nm": 41, "550 nm": 46, "633 nm": 44, "650 nm": 44}, "permittivity_at_633_nm": {"ε1": 5.5, "ε2": 15}, "interband_ε2": {"0.5 eV": 14, "0.75 eV": 16, "1 eV": 16, "1.25 eV": 14, "1.5 eV": 14, "2 eV": 15, "3 eV": 9.3, "5 eV": 6.3}, "colour_CIELAB": {"L*": 73, "a*": -3, "b*": 4, "C*": 5}, "sunlight_absorbed_by_an_opaque_piece_percent": 56, "daylight_through_a_10_nm_film_percent": 30, "width_of_hyperbolic_range_eV": 0.02, "absorption_of_a_small_sphere_in_water_um2_per_um3": {"400 to 700 nm": 18, "700 to 1350 nm": 5.8}, "mean_interband_ε2_from_800_to_2500_nm": 15}, "ground_state": {"method": "r²SCAN", "program": "dft", "energy_above_hull_meV_per_atom": 36, "magnetic_order": "none"}, "notes_on_the_results": {"notes": ["The free electrons' plasma energy is 1.97 eV (2.6 along b, 1.8 at 25° from c and 1.3 at 52° from a). The plasmon is given for light polarised in the direction in which the crystal conducts best. That polarisation's ε₁ first rises through zero at 0.77 eV, but with an ε₂ of 13 that is too damped to count as a plasmon. The lowest zero that is sharp, or has little loss, is the plasmon at 10.16 eV.", "For light polarised in the direction in which the crystal conducts best, the ε₂ of the transitions between bands is already over 1 at 0.3 eV, the lowest energy that is looked at, so no onset is given. A clear window, in which it stays under 1 just above the plasmon, is looked for only where the plasmon lies under 5 eV.", "At 633 nm, by axis, ε is 2.9 + 20i at 4° from c, 6.3 + 11i along b and 7.4 + 15i nearly perpendicular to the bc plane. Depending on the polarisation, the reflectance runs from 38 to 51%, a contrast of 13 points.", "The absorption of a small sphere of it in water has no strong, clear peak between 0.5 and 5 eV, but rises to 72 μm² per μm³ by 5 eV. The sphere's plasmon needs ε₁ near −3.5 and a small ε₂.", "From 2.26 eV to 5.01 eV, ε₁ is negative for one polarisation and positive for another, and that is the widest of several such stretches. But to count as hyperbolic it has to be larger in size than ε₂ in both, and no such range is 0.05 eV wide. Within that stretch it comes nearest at 4.12 eV, where ε is −1.8 + 7.5i at 6° from c and 3.0 + 8.0i nearly perpendicular to the bc plane."]}, "run_times": {"this_property": ["r²SCAN single point with independent-particle optics (10 atoms, 200 k-points, 100-point k-mesh for the optics, 181 bands, k·p interpolation between the k-points): 50 s on 16 vCPUs (AMD EPYC)."]}}